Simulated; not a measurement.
{"formula": "Ag8Ga2Al", "space_group": "C2/m", "property": "plasma frequency and Fermi velocity", "method": {"name": "r²SCAN", "program": "The DFT code and BoltzTraP2 26.3.1", "known_error": "In our tests on 28 metals, its plasma frequencies missed the measured ones by 13% in the median and were mostly too high, most of all in the magnets Fe and FeSn, at 1.7 and 2.6 times the measured."}, "notes": ["The sums over the Fermi surface are at 300 K, without spin–orbit coupling. The plasma frequency is Drude's, unscreened. All electrons are taken to have one mean free path λ, which isn't calculated. Correlations that make electrons heavier are left out."], "caution": "Some of these results are doubtful; see the notes after them.", "values": {"plasma_frequency_eV": 7.01, "rms_fermi_velocity_1e5_m_per_s": 10.7, "resistivity_times_mean_free_path_1e-16_ohm_m2": 11.3, "lowest_plasma_frequency_eV": 6.7, "highest_plasma_frequency_eV": 7.39, "resistivity_times_mean_free_path_along_best_axis_1e-16_ohm_m2": 10.7, "resistivity_times_mean_free_path_along_worst_axis_1e-16_ohm_m2": 11.7}, "structure": {"cell": {"a": 14.653, "b": 4.117, "c": 6.343, "beta": 105}, "sites": [["Ag", "4i", 0.0918, 0, 0.4514], ["Ag", "4i", 0.1799, 0, 0.9188], ["Ag", "4i", 0.3603, 0, 0.8045], ["Ag", "4i", 0.454, 0, 0.2635], ["Ga", "4i", 0.2771, 0, 0.3576], ["Al", "2a", 0, 0, 0]], "relaxed_in": "r²SCAN", "starting_structure": "a calculated one from the Alexandria database"}, "ground_state": {"method": "r²SCAN", "program": "dft", "energy_above_hull_meV_per_atom": 34, "magnetic_order": "none"}, "notes_on_the_results": {"notes": ["The plasma frequency is 7.39 eV at 24° from [101], 6.91 along b and 6.70 at 20° from [10−1], with a root mean square of 7.01. On their own k-mesh, these sums have 0.28 states per eV and atom at the Fermi level.", "The resistivity times λ is 10.7 × 10⁻¹⁶ Ω m² at 31° from [101], 11.6 along b and 11.7 at 13° from [10−1], with a harmonic mean of 11.3.", "A check of the slopes at some points suggests that the interpolation makes the plasma frequency about 3% too low."]}, "run_times": {"this_property": ["r²SCAN single point with band energies, 20 runs (11 atoms, 240 k-points): from 13 s (bands at 121 k-points) to 33 s (bands at 782 k-points) on 16 vCPUs, summing to 7.8 min.", "BoltzTraP2, band interpolation and Boltzmann transport, 4 runs (11 atoms, 6 bands): from 14 s (348 irreducible k-points) to 53 s (2,570 irreducible k-points) on 4 vCPUs (AMD EPYC), summing to 99 s.", "BoltzTraP2, band interpolation and Boltzmann transport (11 atoms, 6 bands, 7,035 irreducible k-points): 2.1 min on 32 vCPUs (AMD EPYC).", "Together these used 3.3 vCPU-hours."]}}